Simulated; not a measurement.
{"formula": "Ta", "space_group": "Im-3m", "property": "the elastic constants, and the bulk, shear and Young's moduli", "method": {"name": "small strains, starting from the crystal as relaxed in LAK", "program": "VASP 6.6.1", "run_in": "LAK", "as_run": ["VASP strained the relaxed crystal, in LAK."], "in_general": "The cell is strained slightly along each independent direction, its atoms are relaxed, and the elastic constants are read from the stresses, in the ground state's own method and magnetic order. The moduli are Hill's means for a dense polycrystal at 0 K. They say how a perfect crystal gives at first, and nothing of when it yields or breaks. Our DFT code, VASP or ABINIT gives the forces and stresses, and our own scripts fit the constants to them. Outside our DFT code they also relax the atoms, and they correct VASP's stress for its cutoff."}, "notes": ["VASP strained the relaxed crystal, in LAK."], "values": {"bulk_modulus_in_GPa": 194, "shear_modulus_in_GPa": 65, "Young's_modulus_in_GPa": 177}, "structure": {"cell": {"a": 3.356}, "sites": [["Ta", "2a", 0, 0, 0]], "relaxed_in": "LAK", "starting_structure": "a measured one from the Crystallography Open Database"}, "notes_on_the_results": {"notes": ["Elastic constants in GPa (atoms relaxed under strains of about 2%): C₁₁ = 249, C₁₂ = 166, C₄₄ = 88.9.", "A polycrystal, by Hill's mean: bulk modulus 194 GPa, shear modulus 65.5 GPa, Young's modulus 177 GPa, Poisson's ratio 0.35."]}, "run_times": {"this_calculation": ["The learned potential PET-OMat, finite-difference Hessian to precondition DFT's relaxation, 2 runs (1 atom): 1 s each on 4 vCPUs (AMD EPYC).", "VASP, LAK relaxation in a fixed cell for the elastic constants, 2 runs (1 atom, 28×28×28 k-mesh, 1 step): 2.5 to 2.9 min each on 16 vCPUs.", "Together these used 86 vCPU-minutes."]}}